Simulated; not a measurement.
{"material": "amorphous Ta₆₅Al₁₉Si₁₆ oxide", "family": "optical oxide films and glasses", "design": {"base": "Ta", "second": "Si", "second_percent": 16, "third": "Al", "third_percent": 19, "fourth": null, "fourth_percent": 0}, "nominal_atomic_percent": {"Al": 5.88, "O": 69.04, "Si": 4.95, "Ta": 20.12}, "method": "The learned potential PET-MAD-S 1.6 cooled 6 melts of about 100 atoms (starting temperature 4100 to 4400 K) at 91 to 97 K/ps, with its pressure corrected to DFT's, to 45% of their starting temperature, and then to 300 K in a few ps. r²SCAN+rVV10 then relaxed each glass's atoms and volume at 0 K. Springs kept the hot anions from pairing. So fast a quench leaves more disorder than a real glass has, and the composition may really crystallise or unmix. VASP then calculated the cells in r²SCAN+rVV10 at one k-point, without spin. A cell counts as relaxed if no force is over 0.15 eV/Å. A learned potential proposes how the ions follow a strain or a field, and directions in which it slides are pinned. That can leave one cell's modulus a fifth too high. The moduli are Voigt's averages, an upper bound. Neighbours are counted within 1.32 times the cation's usual distance to its three nearest anions, and their means are over the cations. The mean bond length averages each kind of bond's median. The formation energy is from the elements' crystals and molecules, whose runs had their own cutoff and k-meshes, with no correction. The electrons' responses are plain r²SCAN's. The spectrum is of independent electrons on a finer mesh, with the empty bands raised by HSE06's shift. Tauc's line is fitted where α is 30,000 to 200,000 per cm, and no gap is given where it ends well below the cells' lowest transitions. The index is at 633 nm, from ε∞ in a finite field, with that spectrum's dispersion.", "check_against_measurements": {"summary": "Against measurements on dense films and bulk glasses of oxides and oxynitrides, this method's mean error, and its root-mean-square error in a change, were: density 1% low and 5% (45 cases); Young's modulus 18% low and 21% (29 cases); index 1% high and 3% (34 cases); dielectric constant κ 3% low and 37% (76 cases); Tauc gap 13% low and 23% (31 cases, and 1 with no value). Over amorphous materials of all sorts, they were 1% high and 2% for 50 bond lengths, and 1% high and 13% for 53 coordination numbers. No formation energy or thermal conductivity was compared.", "properties": {"density": {"bar": "met", "least_change_taken_as_resolved": "12%"}, "Young's modulus": {"bar": "missed, with an error in a change of 21% (23% among films), against a bar of 11% and 64% for predicting no change", "least_change_taken_as_resolved": "26%"}, "refractive index": {"bar": "missed, with an error in a change of 4.1% among films, against a bar of 3.5% and 19% for predicting no change", "least_change_taken_as_resolved": "7%"}, "dielectric constant κ": {"bar": "missed, with an error in a change of 37% (45% among films), against a bar of 15% and 90% for predicting no change", "least_change_taken_as_resolved": "57%"}, "Tauc gap": {"bar": "missed, with an error in a change of 23%, against a bar of 9% and 39% for predicting no change", "least_change_taken_as_resolved": "26%"}, "mean bond length": {"bar": "missed, with an error in a change of 2.7% among films, against a bar of 2% and 22% for predicting no change", "least_change_taken_as_resolved": "4%"}, "mean coordination number": {"bar": "missed, with an error in a change of 13% (15% among films), against a bar of 10% and 69% for predicting no change", "least_change_taken_as_resolved": "17%"}}}, "density_g_per_cm3": {"mean": 6.149, "standard_error": 0.086, "cells": 6}, "youngs_modulus_gpa": {"mean": 93.988, "standard_error": 4.003, "cells": 6}, "refractive_index": {"mean": 1.923, "standard_error": 0.017, "cells": 4}, "static_dielectric_constant": {"mean": 11.952, "standard_error": 0.761, "cells": 4}, "tauc_gap_ev": {"mean": 4.854, "standard_error": 0.056, "cells": 4}, "mean_coordination": {"mean": 5.07, "standard_error": 0.037, "cells": 6}, "mean_bond_length_angstrom": {"mean": 1.88, "standard_error": 0.003, "cells": 6}, "formation_energy_ev_per_atom": {"mean": -3.029, "standard_error": 0.005, "cells": 6}, "reuss_lower_bound_on_youngs_modulus_gpa": 85.575, "neighbours": {"Al": {"O": {"number": 4.229, "median_distance_angstrom": 1.78}}, "O": {"Al": {"number": 0.357, "median_distance_angstrom": 1.78}, "Si": {"number": 0.296, "median_distance_angstrom": 1.63}, "Ta": {"number": 1.619, "median_distance_angstrom": 1.947}}, "Si": {"O": {"number": 4.1, "median_distance_angstrom": 1.63}}, "Ta": {"O": {"number": 5.554, "median_distance_angstrom": 1.947}}}, "spectrum": {"note": "Near and below the gap it includes the defect states that so fast a quench leaves.", "photon_energy_ev": [3.9, 4.4, 4.9, 5.4, 5.9, 6.4, 6.9, 7.4, 7.9], "epsilon_2": [0.0, 0.0, 0.026, 0.545, 1.763, 3.362, 4.184, 4.334, 3.922]}, "notes_on_the_results": {"remarks": ["HSE06's highest filled and lowest empty levels at Γ, which may be a defect's, lie 4.97, 4.84, 4.59, 5.15 eV apart in the cells. It puts the six levels on each side of the gap 1.10 eV further apart, on average, than r²SCAN does.", "Tauc's line is fitted to the cells' mean r²SCAN spectrum of independent electrons, raised by that much, where α is 30,000 to 200,000 cm⁻¹. α first reaches 10,000 cm⁻¹ at 5.10 eV and 100,000 cm⁻¹ at 5.55 eV.", "The cells' own indices are 1.881, 1.944, 1.958, 1.907, and those cells' mean density is 6.107 g/cm³."]}, "run_times": ["melt and quench on the learned potential PET-MAD-S 1.6 (with VASP's single points, to correct its pressure), 6 runs (100 to 101 atoms): 4,908 to 7,292 s each on 4 vCPUs (AMD EPYC).", "r²SCAN+rVV10 relaxation in VASP, 6 runs (100 to 101 atoms): 441 to 2,310 s each on 16 vCPUs (AMD EPYC, Intel Xeon).", "r²SCAN response to a field in VASP, 4 runs (100 atoms): 1,139 to 2,702 s each on 16 vCPUs (AMD EPYC, Intel Xeon).", "r²SCAN+rVV10 force constants in VASP, 4 runs (100 atoms): 452 to 895 s each on 16 vCPUs (AMD EPYC).", "r²SCAN+rVV10 elastic constants in VASP, 6 runs (100 to 101 atoms): 1,150 to 1,983 s each on 16 vCPUs (AMD EPYC).", "HSE06 levels in VASP, 4 runs (100 atoms): 178 to 291 s each on 16 vCPUs (AMD EPYC, Intel Xeon).", "r²SCAN optical spectrum in VASP, 4 runs (100 atoms): 595 to 1,136 s each on 16 vCPUs (AMD EPYC, Intel Xeon)."]}